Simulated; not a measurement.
{"formula": "C8H8N2Se", "space_group": "P2_1/c", "property": "effective masses", "method": {"name": "r²SCAN+rVV10 without spin–orbit coupling or phonons, as the bare bands' conductivity masses, averaged over each edge's carriers at 300 K", "program": "The DFT code and BoltzTraP2 26.3.1"}, "notes": ["A carrier's mass is the harmonic mean over directions.", "The distance to the next band is the least at one k-point, among the states within 0.1 eV of the edge.", "Coordinates of k are in the reciprocal axes of the conventional cell.", "The remaining notes are on the crystal's structure and ground state.", "In a crystal of molecules, the gap in r²SCAN+rVV10 was typically 35 to 45% narrower than by G₀W₀ in our tests."], "values": {"electron_mass_mₑ": 6.2, "electron_masses_by_direction_mₑ": {"at 16° from the normal to the bc plane": 3.0, "at 16° from c": 12, "along b": 17}, "electron_density_of_states_mass_mₑ": 8.3, "effective_density_of_conduction_states_at_300_K_per_cm3": 6e+20, "conduction_bottom_at": "near k = (0.51, 0.27, −0.05)", "distance_to_the_next_conduction_band_eV": 0.0, "hole_mass_mₑ": 6.9, "hole_masses_by_direction_mₑ": {"at 13° from the normal to the ab plane": 3.6, "along b": 7.6, "at 13° from a": 40}, "hole_density_of_states_mass_mₑ": 8.5, "effective_density_of_valence_states_at_300_K_per_cm3": 6.2e+20, "valence_top_at": "near k = (0.17, 0, −0.5)", "distance_to_the_next_valence_band_eV": 0.0}, "structure": {"cell": {"a": 9.849, "b": 5.831, "c": 15.737, "beta": 122.02}, "sites": [["C", "4e", 0.0052, 0.0965, 0.4068], ["C", "4e", 0.0553, 0.1798, 0.2032], ["C", "4e", 0.0938, 0.7263, 0.3819], ["C", "4e", 0.1234, 0.5693, 0.9356], ["C", "4e", 0.1443, 0.5479, 0.1766], ["C", "4e", 0.1731, 0.1551, 0.7315], ["C", "4e", 0.403, 0.5425, 0.3012], ["C", "4e", 0.4152, 0.1704, 0.3817], ["H", "4e", 0.0275, 0.2533, 0.4493], ["H", "4e", 0.0778, 0.0214, 0.2446], ["H", "4e", 0.1888, 0.6002, 0.4083], ["H", "4e", 0.2403, 0.5401, 1.0023], ["H", "4e", 0.313, 0.692, 0.6952], ["H", "4e", 0.3268, 0.0635, 0.3843], ["H", "4e", 0.4848, 0.0659, 0.3605], ["H", "4e", 0.4945, 0.2536, 0.9553], ["N", "4e", 0.2879, 0.6652, 0.2226], ["N", "4e", 0.332, 0.1487, 0.8094], ["Se", "4e", 0.3839, 0.1167, 0.1193]], "relaxed_in": "r²SCAN+rVV10", "starting_structure": "a measured one from the Crystallography Open Database"}, "ground_state": {"method": "r²SCAN+rVV10", "program": "dft", "energy_above_hull_meV_per_atom": 157, "magnetic_order": "none"}, "notes_on_the_results": {"on_the_method": {"known_error": "We have no test on crystals of molecules or on bands as narrow as its electrons' and holes', whose masses depend strongly on the functional, and whose real carriers often hop as small polarons."}}, "run_times": {"this_property": ["r²SCAN+rVV10 single point with band energies, 7 runs (76 atoms, 12 k-points): from 17 s (bands at 2 k-points) to 2.5 min (bands at 320 k-points) on 16 vCPUs, summing to 9.3 min.", "BoltzTraP2, band interpolation and Boltzmann transport (76 atoms, 12 bands, 445 irreducible k-points): 8 s on 4 vCPUs (AMD EPYC).", "Together these used 2.5 vCPU-hours."]}}